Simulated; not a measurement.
{"step": "CH3CH(CH3)NCHCHNC(CH3)CH3* → CH3C(CH3)NCHCH* + CH3CH(CH3)N*", "face": "Ni₂Al₃(10-11)", "about": "Part of a network of reactions for the thermal atomic layer deposition of Ni2Al3 on itself. The slab was cut from the crystal at rev-vdW-DF2's lattice (a = 4.023, c = 4.895 Å), and is 8.5 Å thick, with its lowest 56% of atoms held and Al outermost. In rev-vdW-DF2 it had the lowest surface energy of 27 endings of 9 low-index faces that aren't polar, each in its smallest cell, at chemical potentials midway between those of the film's equilibria with its two neighbouring solids. In rev-vdW-DF2's tests of this slab with Cl, CO and an adatom, a finer k-mesh than the energies' moved an energy of adsorption by up to 0.01 eV (0.9%), a wider cell (where the site was the same) by 0.01 eV (0.9%), and more held layers by 0.04 eV (2.9%), where the percentages are of those energies' mean size.", "method": "Plane-wave PAW DFT in our DFT code. rev-vdW-DF2 made the structures and vibrations, from starts that learned potentials proposed, and r²SCAN+rVV10, optB88-vdW and RPBE are single points on those structures. optB88-vdW is close kin to rev-vdW-DF2, so their agreement shows little, and RPBE has no dispersion, so it binds large fragments too weakly. A star marks what is adsorbed. Each fragment is alone in its cell on a clean face, where a film that grows is crowded and rough. Energies are electronic, with no zero-point energy unless they say so. The slab is Al96Ni48, with its lowest 80 atoms held, in a cell of 1.93 nm² by 27.5 Å, with a dipole correction. Its k-mesh is 2×2 shifted for structures and 3×3 for energies, which are extrapolated from a Gaussian smearing of 0.2 eV. Each energy had a search for lower electronic states. rev-vdW-DF2's also tested for a magnet, and the other methods have spin only where it found one. Wavenumbers are with the slab held still, so by the reduced mass the stretch of a bond to one of its atoms is too low, by up to about half where that atom is much the lighter. Reactants and products are each at their lowest found, and apart, from runs that aren't among those timed here. Atoms count as bonded within 1.22 times the sum of their covalent radii plus 0.1 Å, and hollows of different stacking aren't told apart.", "search": "The learned potential PET-MAD began 18 scans and 40 guesses with the bonds half made, and refined the lowest, which it also tried at 24 other places. Another learned potential climbed from 32 copies of the lowest tops. DFT tried 4 of the lowest paths, and a lower one may exist. Moves between sites and conformers are taken to be faster than the step. One calculator jumped between all these structures, which is the likely cause of any warning on its trajectory's energy.", "known_errors": ["Against 15 barriers of small molecules on Ru, Rh, Ir and NiAl, derived from measurements (three are those of functionals that match molecular beams, one of them RPBE), the mean absolute error was 0.41 eV (46% of the mean size) in rev-vdW-DF2, 0.50 (55%) in r²SCAN+rVV10, 0.35 (39%) in optB88-vdW and 0.16 (18%) in RPBE. On average rev-vdW-DF2 put the 7 from the gas 0.56 eV (77%) too low, the 5 splittings on the surface 0.29 eV (31%) too low and the 3 recombinations 0.28 eV (22%) too high. In rev-vdW-DF2, 29 differences between them of over 0.2 eV (0.87 on average) were 58% off, and 86% had the right sign. So rev-vdW-DF2 missed our pass mark (0.2 eV and 25%, with differences under 50% off and 85% right in sign). RPBE met it. Trends between faces are barely tested. No measured case had a halogen, a precursor or a large ligand, or was on Mo or a silicide.", "A random 162 steps were searched again on PET-MAD alone, about three times as hard and from another seed. In rev-vdW-DF2 its top was over 0.1 eV lower (about 14% of a typical barrier) in 24, and that much higher in 11. Only 10 of the lower ones were converged saddles that lead to the products, and those were at most 0.5 eV lower.", "As a test of the program alone, VASP made r²SCAN+rVV10 single points on the same structures for 1099 steps of smaller fragments without spin. Its barriers differed from our DFT code's by a mean 0.004 eV (0.6% of their mean size), and by at most 0.03."], "outcome": "The top is a saddle that was converged on DFT's forces, with a negative curvature along its mode. DFT relaxations from its two sides gave the structures before and after it. Those could stop at 0.05 eV/Å, so either may be a shelf and no true minimum.", "top_above_the_reactants_eV": {"rev-vdW-DF2": 1.16, "r²SCAN+rVV10": 1.23, "optB88-vdW": 1.1, "RPBE": 1.14, "range": "0.13 eV, 11% of their mean size (0.13 eV without RPBE)"}, "reaction_energy_eV": {"rev-vdW-DF2": -0.45, "r²SCAN+rVV10": -0.57, "optB88-vdW": -0.51, "RPBE": -0.54, "range": "0.12 eV, 23% of their mean size (0.12 eV without RPBE)", "signs": "agree"}, "rates": {"about": "By transition-state theory, at kT/h over the highest in free energy of the top and the two sides, with no tunnelling, diffusion or count of equivalent paths. Where two fragments meet, a constant is per site, and is to be multiplied by both coverages. The adsorbate's atoms vibrate harmonically on a rigid slab, with imaginary modes and those under 50 cm⁻¹ raised to that, which understates the entropy of what is loosely bound.", "°C": [200, 300, 400], "forward": {"rev-vdW-DF2_zero_point_change_to_the_top_eV": -0.09, "rev-vdW-DF2_prefactor_over_the_top_at_300_°C_per_s": "9.9e+12", "log10_rate_constant_per_s": {"rev-vdW-DF2": [1.5, 3.6, 5.0], "r²SCAN+rVV10": [0.8, 3.0, 4.5], "optB88-vdW": [2.2, 4.1, 5.5], "RPBE": [1.8, 3.8, 5.2], "range": [1.4, 1.1, 1.0], "range_without_RPBE": [1.4, 1.1, 1.0]}}, "backward": {"rev-vdW-DF2_zero_point_change_to_the_top_eV": -0.01, "rev-vdW-DF2_prefactor_over_the_top_at_300_°C_per_s": "3.1e+12", "log10_rate_constant_per_s": {"rev-vdW-DF2": [-4.6, -1.6, 0.5], "r²SCAN+rVV10": [-6.6, -3.3, -0.9], "optB88-vdW": [-4.6, -1.6, 0.5], "RPBE": [-5.3, -2.2, 0.0], "range": [2.0, 1.7, 1.4], "range_without_RPBE": [2.0, 1.7, 1.4]}}}, "in_rev-vdW-DF2": {"apart": {"CH3CH(CH3)NCHCHNC(CH3)CH3*": "C to 1 Al; N to 2 Al (×2)", "CH3CH(CH3)N*": "N to 3 Al", "CH3C(CH3)NCHCH*": "C to 2 Al; N to 1 Al; C to 1 Al"}, "along_the_path": {"before": {"eV_against_the_top_on_the_structures_mesh": -0.66, "parting_C13–N15_Å": 1.52, "bonded": "C to 1 Al (×2); N to 1 Al; N to 2 Al"}, "top": {"eV_against_the_top_on_the_structures_mesh": 0.0, "parting_C13–N15_Å": 2.16, "bonded": "C to 1 Al (×2); N to 1 Al; N to 2 Al"}, "after": {"eV_against_the_top_on_the_structures_mesh": -0.84, "parting_C13–N15_Å": 4.07, "bonded": "C to 1 Al; N to 1 Al; C to 2 Al; N to 2 Al"}}, "at_the_top": {"bonds_to_the_slab_Å": {"C5–Al(s)": [2.12], "N10–Al(s)": [1.91], "C13–Al(s)": [2.06], "N15–Al(s)": [1.92, 1.95]}, "own_bonds_Å": {"C1–C5": 1.53, "C5–C6": 1.53, "C5–N10": 1.5, "N10–C11": 1.33, "C11–C13": 1.43, "N15–C16": 1.47, "C16–C18": 1.53, "C16–C22": 1.53}, "bader_charge_e": -2.93, "bader_charges_e": {"C1": 0.01, "C5": -0.24, "C6": 0.02, "N10": -1.37, "C11": 0.5, "C13": -0.56, "N15": -1.5, "C16": 0.34, "C18": 0.02, "C22": 0.02}, "work_function_eV": {"clean": 3.88, "with_it": 3.63}, "largest_move_of_a_slab_atom_Å": 0.48, "wavenumbers_cm-1": "372i 61 76 85 101 142 150 195 213 218 232 248 253 271 282 286 313 365 395 403 431 465 535 572 587 621 794 817 823 889 899 907 921 923 951 969 1054 1078 1089 1113 1114 1123 1148 1193 1275 1286 1289 1332 1342 1352 1361 1405 1407 1419 1425 1428 1430 1438 1442 1447 2697 2876 2887 2918 2921 2930 2946 2979 2981 2986 2987 2995 3003 3012 3037", "structure_Å": "C1 0.00 0.00 2.88; H2 0.10 -0.61 3.80; H3 -0.75 -0.51 2.24; H4 -0.41 0.98 3.18; C5 1.34 0.17 2.17; C6 2.33 0.86 3.12; H7 2.45 0.31 4.07; H8 1.97 1.87 3.37; H9 3.33 0.96 2.66; N10 1.85 -1.17 1.73; C11 2.24 -2.14 2.55; H12 2.21 -1.96 3.64; C13 2.81 -3.35 2.04; H14 3.11 -4.05 2.82; N15 4.78 -2.60 1.55; C16 5.66 -2.50 2.73; H17 6.70 -2.45 2.31; C18 5.64 -3.74 3.62; H19 5.73 -4.66 3.03; H20 6.48 -3.71 4.33; H21 4.70 -3.80 4.20; C22 5.44 -1.22 3.54; H23 5.51 -0.33 2.89; H24 4.45 -1.23 4.01; H25 6.20 -1.13 4.33; Al(s) 1.19 1.17 0.30; Al(s) 1.95 -1.40 -0.16; Al(s) 2.34 -4.13 0.19; Al(s) 5.21 -3.81 0.12; Al(s) 4.60 -1.20 0.21"}}, "notes": ["Whatever has over nine atoms other than H is in a wider cell than the rest. Each energy is taken against its own cell's clean slab."], "run_times": ["a search for a fragment's poses with the learned potential PET-MAD (169 atoms): 1,720 s on 16 vCPUs (AMD EPYC).", "a search for a step's saddles with the learned potential PET-MAD (169 atoms): 3,294 s on 16 vCPUs (Intel Xeon).", "rev-vdW-DF2 search for a saddle and its ends in our DFT code, with the learned potential PET-MAD choosing the steps, 2 runs (169 atoms): 982 to 1,778 s each on 16 vCPUs (AMD EPYC).", "rev-vdW-DF2 relaxation of a slab in our DFT code (144 atoms): 128 s on 16 vCPUs (Intel Xeon).", "rev-vdW-DF2 single point on a slab in our DFT code, with a search for lower electronic states, 2 runs (144 atoms): 99 to 707 s each on 16 vCPUs (AMD EPYC, Intel Xeon).", "r²SCAN+rVV10 single point on a slab in our DFT code, with a search for lower electronic states, 2 runs (144 to 169 atoms): 380 to 690 s each on 16 vCPUs (Intel Xeon).", "optB88-vdW single point on a slab in our DFT code, with a search for lower electronic states, 2 runs (144 to 169 atoms): 102 to 312 s each on 16 vCPUs (AMD EPYC, Intel Xeon).", "RPBE single point on a slab in our DFT code, with a search for lower electronic states, 2 runs (144 to 169 atoms): 76 to 242 s each on 16 vCPUs (AMD EPYC, Intel Xeon).", "searches for saddles and their ends with a learned potential, and not DFT (169 atoms): 27 s on one shared H100.", "a run of our DFT code that needed more memory (169 atoms): 318 s on 16 vCPUs (AMD EPYC).", "rev-vdW-DF2 single point on a slab in our DFT code, with a search for lower electronic states (169 atoms): 630 s on 32 vCPUs (Intel Xeon).", "rev-vdW-DF2 force constants of an adsorbate by finite differences in our DFT code, 5 runs (169 atoms): 1,379 to 2,976 s each on 16 vCPUs (AMD EPYC, Intel Xeon)."]}